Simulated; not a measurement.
{"formula": "Pr3AsS5Cl2", "space_group": "Cc", "property": "lattice thermal conductivity", "of": {"temperature_K": 300}, "method": {"name": "the phonons' Boltzmann equation with three-phonon, four-phonon and isotope scattering, and wave-like tunnelling between branches, on forces from r²SCAN", "program": "Our DFT code, phono3py 4.13 and FourPhonon 1.3, with our own scripts for the force constants", "known_error": "In our test of r²SCAN near 300 K on 44 crystals that are bonded in three dimensions, it lay typically 13% above single crystals' measured values and 50% above polycrystals', and one in ten was off by a factor of 2."}, "notes": ["The crystal is taken as perfectly ordered, and any mixing of its elements on one kind of site, as in a solid solution, would usually lower the conductivity, and greatly if their masses differ widely.", "The conductivity is a mean over directions, for the perfect lattice as it is at 0 K, whether or not that survives to this temperature.", "The force constants were fitted to the forces in 142 randomly displaced supercells, with Born charges found by perturbation theory in our DFT code with r²SCAN.", "The strongest bonds set the cubic forces' share, which says little of a loosely held atom.", "The carriers' medians are weighted by the heat that each mode carries, and that of the free path needn't be the product of the other two. These medians follow whichever modes still carry the heat, so more scattering can raise them.", "Branches are counted from the lowest at each wavevector.", "The phonons' mesh has 294 wavevectors, and a listed mode's share of the heat is that of all its equivalent wavevectors together. The modes nearest Γ also stand for the longer waves that the mesh misses, so their shares, and those of the lowest frequencies, depend on the mesh.", "Tunnelling between branches is in the conductivity, and is left out of the shares of the heat and of the medians.", "The 4f levels of Pr, which scatter phonons and hold heat in a real crystal, are left out.", "An element's sites are numbered in the order in which the structure lists them.", "Wavevectors q are in the reciprocal axes of the conventional cell.", "Our tests of these vibrations against measurement had no crystal with a partly filled 4f shell in the core.", "The remaining notes are on the crystal's structure and ground state.", "Pr is calculated as trivalent, with its 4f electrons held in the core, so their moment and levels are left out. Its PAW file is pslibrary's, regenerated with an added f projector that was set by agreement with VASP.", "The gap in r²SCAN is usually too narrow, but the 4f levels that are left out, above all Pr's and Tb's, can really lie inside a wide gap, and make the real one narrower still."], "structure": {"cell": {"a": 22.158, "b": 6.982, "c": 7.1, "beta": 98.95}, "sites": [["Pr", "4a", 0, 0.2025, 0], ["Pr", "4a", 0.1533, 0.208, 0.6494], ["Pr", "4a", 0.2997, 0.2105, 0.1339], ["As", "4a", 0.4536, 0.1902, 0.9435], ["S", "4a", 0.0304, 0.4235, 0.6646], ["S", "4a", 0.0736, 0.0546, 0.3287], ["S", "4a", 0.2295, 0.0553, 0.3947], ["S", "4a", 0.3864, 0.0499, 0.4705], ["S", "4a", 0.4187, 0.4164, 0.1294], ["Cl", "4a", 0.1606, 0.3925, 0.0153], ["Cl", "4a", 0.2845, 0.3993, 0.7682]], "relaxed_in": "r²SCAN", "starting_structure": "a calculated one from the Materials Project"}, "values": {"conductivity_W_per_m_K": 1.1, "conductivity_by_axis_W_per_m_K": {"a": 0.86, "b": 1.1, "c": 1.4}, "isotopically_pure_conductivity_W_per_m_K": 1.1, "conductivity_in_100_nm_grains_W_per_m_K": 0.82, "conductivity_by_axis_within_one_100_nm_grain_W_per_m_K": {"a": 0.67, "b": 0.79, "c": 1.0}, "frequency_below_which_heat_is_carried_in_100_nm_grains_cm-1": {"50%": 38, "90%": 120}, "percent_of_heat_by_the_lowest_three_branches_in_100_nm_grains": 69, "lattice_thermal_diffusivity_mm2_per_s": 0.7, "isochoric_heat_capacity_MJ_per_m3_K": 1.56, "heat_carriers": {"median_free_path_nm": 28, "median_speed_km_per_s": 2.3, "median_lifetime_ps": 11, "percent_of_heat_capacity_that_carries_half_the_heat": 0.31}, "frequency_below_which_heat_is_carried_cm-1": {"50%": 33, "90%": 92}, "percent_of_heat_by_frequency_cm-1": {"0 to 20": 16, "20 to 40": 47, "40 to 60": 17, "60 to 80": 6, "80 to 100": 4, "100 to 120": 2, "120 to 140": 1, "140 to 160": 1, "over 160": 4}, "percent_of_heat_by_branch": {"1": 19, "2": 31, "3": 28, "4": 3, "5": 3, "6": 1, "7 to 66": 16}, "modes_that_carry_the_most_heat": [{"branch": 3, "at": "q = (0, 1/7, 0)", "equivalent_wavevectors": 2, "frequency_cm-1": 30, "speed_km_per_s": 4.3, "lifetime_ps": 29, "percent_of_heat": 6.6}, {"branch": 3, "at": "q = (0, 0, 1/7)", "equivalent_wavevectors": 2, "frequency_cm-1": 31, "speed_km_per_s": 4.4, "lifetime_ps": 24, "percent_of_heat": 5.5}, {"branch": 3, "at": "q = (1/3, 0, −1/7)", "equivalent_wavevectors": 2, "frequency_cm-1": 33, "speed_km_per_s": 4.1, "lifetime_ps": 24, "percent_of_heat": 4.1}, {"branch": 2, "at": "q = (1/3, 0, 0)", "equivalent_wavevectors": 2, "frequency_cm-1": 13, "speed_km_per_s": 2.5, "lifetime_ps": 78, "percent_of_heat": 3.8}, {"branch": 3, "at": "q = (0, 1/7, 1/7)", "equivalent_wavevectors": 4, "frequency_cm-1": 44, "speed_km_per_s": 4.1, "lifetime_ps": 11, "percent_of_heat": 3.7}, {"branch": 2, "at": "q = (1/3, 1/7, 0)", "equivalent_wavevectors": 4, "frequency_cm-1": 22, "speed_km_per_s": 2.5, "lifetime_ps": 24, "percent_of_heat": 3.0}, {"branch": 2, "at": "q = (0, 0, 1/7)", "equivalent_wavevectors": 2, "frequency_cm-1": 17, "speed_km_per_s": 2.5, "lifetime_ps": 37, "percent_of_heat": 2.9}, {"branch": 1, "at": "q = (0, 0, 1/7)", "equivalent_wavevectors": 2, "frequency_cm-1": 16, "speed_km_per_s": 2.4, "lifetime_ps": 42, "percent_of_heat": 2.9}], "heat_capacity_weighted_anharmonic_linewidth_percent_of_frequency": 2.5, "cubic_forces_at_classical_thermal_displacements_percent_of_harmonic": 18, "four_phonon_percent_of_heat_carrying_phonons_scattering": 13, "tunnelling_percent_of_conductivity": 19}, "ground_state": {"method": "r²SCAN", "program": "our DFT code", "energy_above_hull_meV_per_atom": 0, "magnetic_order_without_4f_moments": "none"}, "notes_on_the_results": {"notes": ["The conductivity would be 13% higher without four-phonon scattering, and unchanged in the relaxation-time approximation.", "Our own correction for the longest sound waves, which phono3py's mesh samples poorly, gives 17% of the conductivity.", "The grains' walls are taken to scatter every phonon. The conductivity in grains includes 0.21 W/(m K) of tunnelling, which was calculated again with the walls' scattering added to the modes' widths. The values by axis within one grain include tunnelling.", "Tunnelling isn't calculated again for the mean values without four-phonon scattering and with one isotope of each element, but is held at 0.21 W/(m K).", "By the fitted force constants, the lowest optical mode at Γ is 51 cm⁻¹, with 68% of its kinetic energy on Pr (32% on Pr1 and 32% on Pr3), 13% on Cl and 13% on S; and the lowest mode of the waves that double the cell, at the zone-boundary point q = (1, 0, 0), is 25 cm⁻¹, moving the atoms mostly along b, with 53% of its kinetic energy on Pr (33% on Pr1 and 15% on Pr3), 24% on S and 18% on As. Under 40 cm⁻¹ the fit can be off by tens of cm⁻¹, and can hide a weak instability. A mode can be low because its atoms are heavy, so these shares needn't show which atom is held most loosely.", "A separate calculation of its harmonic spectrum, by frozen waves, found no imaginary mode at its own wavevectors."]}, "run_times": {"this_property": ["Drawing of randomly displaced supercells: 3 s on 4 vCPUs (Intel Xeon).", "Our DFT code, r²SCAN single point, 124 runs: from 6 s (66 atoms, 4 k-points) to 44 s (110 atoms, 4 k-points) on 16 vCPUs, summing to 35 min.", "Our DFT code, r²SCAN single point, 22 runs: from 34 s to 48 s (both of those: 66 atoms, 2 k-points) on 4 vCPUs (Intel Xeon), summing to 14 min.", "Our DFT code, r²SCAN DFPT permittivity and Born charges with their ground state (22 atoms, 32 k-points, 128-point k-mesh for the field's response in a reduced basis): 6.6 min on 16 vCPUs (Intel Xeon).", "phono3py and FourPhonon, phonon Boltzmann transport with three-phonon scattering and randomly sampled four-phonon processes, after a fit of force constants to given forces (22 atoms, 294 three-phonon q-points): 16 min on 16 vCPUs (Intel Xeon).", "Together these used 16 vCPU-hours."]}}